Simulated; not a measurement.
{"formula": "CrNb3Se6", "space_group": "P1", "property": "relaxed structure and formation energy", "method": {"name": "r²SCAN", "program": "dft", "known_error": "On compounds other than oxides and halides in our tests, it missed measured formation enthalpies by 0.06 eV per atom and volumes by 1.6% on average. Its competing phases and elements may have used any of our builds. Put on one zero, their energies agreed within 0.13 meV per atom in nine of ten, but about one magnetic run in fifty ended in another state."}, "notes": ["A learned potential took the relaxation's first steps, and DFT finished it. No distortion of lower symmetry was looked for, except any that an order of spins or orbitals brings, so the crystal may be unstable against one.", "The hull is built from a list of measured and predicted phases of these elements, in the same method. Most of those were relaxed by a learned potential and then loosely by DFT, which in a few left the potential's cell as it was.", "In our tests the cohesive energies of 22 transition metals missed by 0.4 eV per atom on average, and a compound carries its elements' errors in proportion.", "A label such as Nb1 counts that element's sites, in the structure's order.", "The formation energy is relative to antiferromagnetic bcc Cr, bcc Nb and trigonal Se.", "r²SCAN can choose the wrong magnetic order, or give one to a crystal that really has none."], "caution": "Some of these results are doubtful; see the notes after them.", "structure": {"cell": {"a": 6.202, "b": 6.216, "c": 7.168, "alpha": 89.89, "beta": 114.68, "gamma": 119.78}, "sites": [["Cr", "1a", 0, 0, 0], ["Nb", "1a", 0.4028, 0.2355, 0.5018], ["Nb", "1a", 0.663, 0.784, 0.4854], ["Nb", "1a", 0.9504, 0.5011, 0.4935], ["Se", "1a", 0.1778, 0.7688, 0.2535], ["Se", "1a", 0.1783, 0.9328, 0.7471], ["Se", "1a", 0.4914, 0.4192, 0.1976], ["Se", "1a", 0.497, 0.5992, 0.7543], ["Se", "1a", 0.843, 0.2492, 0.7558], ["Se", "1a", 0.8594, 0.0988, 0.2566]], "relaxed_in": "r²SCAN", "before_relaxation": {"source": "a calculated one from the Alexandria database", "space_group": "P1", "cell": {"a": 6.181, "b": 6.196, "c": 7.168, "alpha": 90.26, "beta": 114.77, "gamma": 119.6}, "sites": [["Cr", "1a", 0, 0, 0], ["Nb", "1a", 0.3921, 0.2269, 0.4985], ["Nb", "1a", 0.6628, 0.792, 0.4924], ["Nb", "1a", 0.957, 0.4977, 0.4948], ["Se", "1a", 0.171, 0.7607, 0.2468], ["Se", "1a", 0.1837, 0.9341, 0.7519], ["Se", "1a", 0.4914, 0.4205, 0.2005], ["Se", "1a", 0.4984, 0.5953, 0.7624], ["Se", "1a", 0.8445, 0.2528, 0.7622], ["Se", "1a", 0.8478, 0.0919, 0.2505]]}}, "values": {"formation_energy_eV_per_atom": -0.943, "energy_above_hull_meV_per_atom": 80, "cohesive_energy_eV_per_atom": 4.74, "band_gap_eV": 0.06, "gap_is_direct": false, "least_direct_gap_eV": 0.14, "density_g_per_cm3": 6.35, "volume_Å3_per_atom": 21.04, "magnetic_order": "ferromagnetic", "kind_of_order_is_decided_in_this_method": true, "net_moment_μB_per_formula_unit": 3.0, "dimensions_of_bonding": 3, "is_polar": true, "nearest_neighbours_Å": {"Nb–Se": 2.51, "Cr–Se": 2.53}, "neighbours": {"Cr": "6 Se at 2.53 to 2.61 Å and 2 Nb at 3.19 and 3.25 Å [CrSe₆ octahedron, angles 85 to 96°]", "Nb1 and Nb2": "6 Se at 2.51 to 2.89 Å, 2 Nb at 2.98 to 3.05 Å and 1 Cr at 3.19 to 3.25 Å [NbSe₆ octahedron, uneven bonds, angles 80 to 109°]", "Nb3": "6 Se at 2.53 to 2.83 Å and 2 Nb at 2.98 and 3.05 Å [NbSe₆ octahedron, uneven bonds, angles 80 to 108°]", "Se1 and Se6": "1 Cr at 2.53 to 2.54 Å and 3 Nb at 2.70 to 2.73 Å", "Se2 and Se4": "3 Nb at 2.56 to 2.83 Å and 1 Cr at 2.60 to 2.61 Å", "Se3": "3 Nb (1 at 2.51, 1 at 2.53 and 1 at 2.59 Å) and 1 Cr at 2.57 Å", "Se5": "3 Nb (1 at 2.53, 1 at 2.54 and 1 at 2.89 Å) and 1 Cr at 2.54 Å"}, "lowest_mixture_of_other_formulas": [{"formula": "Nb5Se8", "space_group": "P6_3/mmc", "share_of_atoms": 0.65, "formation_energy_eV_per_atom": -1.043, "structure_is_by_analogy": true}, {"formula": "Cr3Se4", "space_group": "C2/m", "share_of_atoms": 0.175, "formation_energy_eV_per_atom": -0.826, "structure_is_from": "the Materials Project"}, {"formula": "CrNb2Se4", "space_group": "C2/m", "share_of_atoms": 0.175, "formation_energy_eV_per_atom": -0.955, "structure_is_from": "the Materials Project"}], "energy_above_that_mixture_meV_per_atom": 47}, "notes_on_the_results": {"notes": ["Through its 6 Se, Cr shares faces with 2 Nb, and corners with 12 Nb. Through their 6 Se, Nb1 and Nb2 each share a face with 1 Cr, edges with 6 Nb, and corners with 3 Cr. Through its 6 Se, Nb3 shares edges with 6 Nb, and corners with 6 Cr.", "The crystal lies 80 meV per atom above another structure of this formula, one from the Materials Project in space group P6_322. That structure has a formation energy of −1.023 eV per atom and 20.3 Å³ per atom, and is listed with 20 atoms in its primitive cell. On its own mesh of k-points, that structure's gap is zero in r²SCAN (a full calculation may find another magnetic order, and a gap that differs by about 1 eV).", "The band gap is indirect, from a point near k = (0.23, −0.07, 0.34) to a point near k = (0.06, 0.15, −0.09). Both edges of the gap belong to the majority spin. The least direct gap within one spin lies at a point near k = (0.06, 0.14, −0.1). Here k is in the reciprocal axes of the conventional cell.", "Calculated moments can open a gap as narrow as this crystal's in one that is really a metal, as r²SCAN's do in TaSe₂, though a real gap may also be wider."]}, "run_times": {"relaxation_and_ground_state": ["The learned potential PET-OMat, first guess at the structure, which DFT may not use (10 atoms): 10 s on 4 vCPUs (Intel Xeon).", "r²SCAN single point (10 atoms, 48 k-points, spin-polarised): 24 s on 4 vCPUs (AMD EPYC).", "r²SCAN single point, 17 runs (spin-polarised): from 8 s (10 atoms, 80 k-points, light settings) to 74 s (40 atoms, 56 k-points) on 16 vCPUs, summing to 6.9 min.", "r²SCAN relaxation, 2 runs (spin-polarised): 37 s (20 atoms, 48 k-points, 5 steps) and 73 s (10 atoms, 210 k-points, 8 steps) on 16 vCPUs (AMD EPYC).", "r²SCAN single point with band energies, 4 runs (10 atoms, 224 k-points, spin-polarised): from 31 s (bands at 45 k-points) to 2.3 min (bands at 360 k-points) on 16 vCPUs, summing to 4.0 min.", "Together these used 3.4 vCPU-hours."]}}